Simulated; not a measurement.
{"formula": "BaAg2GeTe4", "space_group": "I222", "property": "optical response and colour of a metal", "method": {"name": "r²SCAN+rVV10", "program": "dft", "known_error": "In our tests on 21 metals, its reflectance near 633 nm missed the measured one by 4 percentage points in the median, but by 19 to 28 in copper, TiN and AuAl₂, and in an earlier test by 38 in VN."}, "notes": ["The spectrum is that of independent particles, without local fields or spin–orbit coupling. The free electrons' damping isn't calculated, but taken as 0.1 eV. The transitions between bands are smeared by 0.1 eV, and their lifetimes, which would smooth peaks and dips, are left out.", "A reflectance is a flat surface's at normal incidence, and the colour is that of its mirror reflection in daylight. They and ε are means over polarisations. The film is free-standing and has that mean ε, and the sunlight is AM1.5G. The sphere is far smaller than the wavelength, and a value for a range is a mean over photon energy. The dip is the lowest clear local minimum from 390 to 750 nm, and its place is only rough.", "r²SCAN+rVV10 puts the filled d bands of Ag too high, so any transitions from them begin too low, in a true metal by some tenths of an eV.", "The remaining notes are on the crystal's structure and ground state.", "r²SCAN+rVV10 puts Cu's and Ag's filled d levels too high, so such a compound's gap is typically 0.6 to 1.1 eV too narrow, and can close."], "caution": "Some of these results are doubtful; see the notes after them.", "values": {"unscreened_plasma_energy_of_free_electrons_eV": null, "polarisation_of_plasmon_and_onset": "none, as they are those of the mean ε", "lowest_plasmon_eV": null, "interband_onset_eV": null, "reflectance_percent": {"450 nm": 34, "550 nm": 37, "633 nm": 33, "650 nm": 33}, "permittivity_at_633_nm": {"ε1": 13, "ε2": 3.5}, "dip_in_reflectance": {"wavelength_nm": 430, "reflectance_percent": 31}, "interband_ε2": {"0.5 eV": 1.4, "0.75 eV": 0.74, "1 eV": 0.73, "1.25 eV": 1.1, "1.5 eV": 1.6, "2 eV": 3.8, "3 eV": 7.1, "5 eV": 10}, "colour_CIELAB": {"L*": 67, "a*": -6, "b*": 3, "C*": 7}, "sunlight_absorbed_by_an_opaque_piece_percent": 69, "daylight_through_a_10_nm_film_percent": 43, "width_of_hyperbolic_range_eV": 0.0, "absorption_of_a_small_sphere_in_water_um2_per_um3": {"400 to 700 nm": 8.0, "700 to 1350 nm": 0.95}, "mean_interband_ε2_from_800_to_2500_nm": 1.0}, "structure": {"cell": {"a": 7.521, "b": 7.813, "c": 8.703}, "sites": [["Ag", "4i", 0, 0, 0.3278], ["Ba", "2b", 0.5, 0, 0], ["Ge", "2d", 0, 0.5, 0], ["Te", "8k", 0.1993, 0.3043, 0.1678]], "relaxed_in": "r²SCAN+rVV10", "starting_structure": "a calculated one, made by putting other elements into a structure from the Materials Project or the Crystallography Open Database and relaxing it with the learned potential PET-OMat"}, "ground_state": {"method": "r²SCAN+rVV10", "program": "dft", "energy_above_hull_meV_per_atom": 16, "magnetic_order": "none"}, "notes_on_the_results": {"notes": ["In this method it is a semimetal, whose few free carriers depend on how the Fermi level is smeared. Their plasma energy comes out about 0.7 eV (0.9 along a, 0.7 along b and 0.5 along c), which is too rough to count as a value, and the plasmon gets none either.", "Up to 8 eV, the mean ε₂ of the transitions between bands has local peaks of 10 at 2.5 eV and 12 at 4.6 eV. It is already over 1 at 0.3 eV, the lowest energy that is looked at, so no onset is given. But it falls under 1 higher up. Counting only energies below 5 eV, it stays there longest from 0.59 eV, and that stretch ends at 1.22 eV.", "The absorption of a small sphere of it in water has no strong, clear peak between 0.5 and 5 eV, but rises to 46 μm² per μm³ by 5 eV. The sphere's plasmon needs ε₁ near −3.5 and a small ε₂.", "From 4.68 eV to 5.70 eV, ε₁ is negative for one polarisation and positive for another. But to count as hyperbolic it has to be larger in size than ε₂ in both, and no such range is 0.05 eV wide. Within that stretch it comes nearest at 5.40 eV, where ε is −2.0 + 6.5i along a, −0.94 + 7.4i along b and 2.4 + 8.6i along c."]}, "run_times": {"this_property": ["r²SCAN+rVV10 single point with independent-particle optics (8 atoms, 5×5×5 k-mesh, 74 empty bands): 39 min on 4 vCPUs (AMD EPYC)."]}}